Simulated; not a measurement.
{"formula": "Lu4Ni13C4", "space_group": "Cmmm", "property": "electric field gradients and quadrupole couplings", "method": {"name": "r²SCAN", "program": "our DFT code", "known_error": "In our tests on 74 crystals, 83 quadrupole couplings of various elements lay typically 10% from the measured ones, and within 25% four times in five, though small ones can be far off."}, "notes": ["The gradients are for atoms at rest. Vzz is the tensor's principal value of largest size. A coupling is the size of eQVzz/h, for the isotope's tabulated quadrupole moment Q (Stone, IAEA, INDC(NDS)-0833, 2021). A site's number counts its element's sites in the structure's order.", "Spin–orbit coupling is left out, which can move the gradients at and beside Lu. In our tests it moved some heavy elements' by next to nothing, and Bi's in Bi₂Se₃ by over half."], "caution": "Some of these results are doubtful; see the notes after them.", "structure": {"cell": {"a": 11.557, "b": 11.822, "c": 3.788}, "sites": [["Lu", "4g", 0.1517, 0, 0], ["Lu", "4i", 0, 0.313, 0], ["Ni", "2c", 0.5, 0, 0.5], ["Ni", "4e", 0.25, 0.25, 0], ["Ni", "4g", 0.3765, 0, 0], ["Ni", "8q", 0.1071, 0.1777, 0.5], ["Ni", "8q", 0.1829, 0.3921, 0.5], ["C", "4f", 0.25, 0.25, 0.5], ["C", "4j", 0, 0.0574, 0.5]], "relaxed_in": "r²SCAN", "starting_structure": "a calculated one from the Materials Project"}, "values": {"sites": {"Lu1": {"Vzz_1e21_V_per_m2": 2.92, "asymmetry": 0.14, "Vzz_axis": "along a (towards a neighbouring Ni)", "isotope": "175Lu", "quadrupole_coupling_size_MHz": 246, "highest_NQR_line_MHz": 52.7}, "Lu2": {"Vzz_1e21_V_per_m2": -1.09, "asymmetry": 0.62, "Vzz_axis": "along c", "isotope": "175Lu", "quadrupole_coupling_size_MHz": 92.0, "highest_NQR_line_MHz": 18.9}, "Ni1": {"Vzz_1e21_V_per_m2": -2.92, "asymmetry": 0.27, "isotope": "61Ni", "quadrupole_coupling_size_MHz": 11.4, "highest_NQR_line_MHz": 5.79}, "Ni2": {"Vzz_1e21_V_per_m2": -1.82, "asymmetry": 0.17, "isotope": "61Ni", "quadrupole_coupling_size_MHz": 7.12, "highest_NQR_line_MHz": 3.58}, "Ni3": {"Vzz_1e21_V_per_m2": -3.18, "asymmetry": 0.8, "isotope": "61Ni", "quadrupole_coupling_size_MHz": 12.5, "highest_NQR_line_MHz": 6.85}, "Ni4": {"Vzz_1e21_V_per_m2": 1.85, "asymmetry": 0.91, "isotope": "61Ni", "quadrupole_coupling_size_MHz": 7.24, "highest_NQR_line_MHz": 4.09}, "Ni5": {"Vzz_1e21_V_per_m2": -0.84, "asymmetry": 0.14, "isotope": "61Ni", "quadrupole_coupling_size_MHz": 3.29, "highest_NQR_line_MHz": 1.65}, "C1": {"Vzz_1e21_V_per_m2": -0.13, "asymmetry": 0.72}, "C2": {"Vzz_1e21_V_per_m2": -2.59, "asymmetry": 0.72}}}, "ground_state": {"method": "r²SCAN", "program": "our DFT code", "energy_above_hull_meV_per_atom": 0, "magnetic_order": "none"}, "notes_on_the_results": {"notes": ["The gradient at Ni1, Ni2, Ni3, Ni4 and Ni5 is less sure than the known error says. In our repeats of gradients over 0.3 × 10²¹ V/m² that passed our other checks, our DFT code's and VASP's sizes differed by over a quarter at 17 of 48 sites of Ni and 12 of 44 of Ir, against 4% of all others.", "At Ni1, Ni2, Ni3, Ni4, Ni5, C1 and C2, a coarser mesh of k-points may change the gradient by up to a quarter, or by 0.04 × 10²¹ V/m² where it is small.", "Where the asymmetry is near 1, Vzz's sign and axis say little."]}, "run_times": {"this_property": ["Our DFT code, r²SCAN single point with electric field gradients, 2 runs (21 atoms): 40 s (324 k-points) and 76 s (704 k-points) on 16 vCPUs (AMD EPYC)."]}}